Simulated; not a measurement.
{"formula": "La2Au2SnGe", "space_group": "P3m1", "property": "orbital make-up of the electronic states", "method": {"name": "r²SCAN, with Löwdin's projections of the states", "program": "our DFT code", "known_error": "In our tests on 61 crystals, our DFT code and VASP agreed within 0.05 eV on a centre and 1 point on a share nine times in ten, but another choice of orbitals often changes a share by 10 to 60% of itself, and typically moves a centre by 0.1 eV, or by 0.3 for an early metal's d and 0.7 for a metal's p."}, "notes": ["Our DFT code projects the states on free atoms' orbitals, made orthogonal by Löwdin's method, and our own script averages over energy, so counts and shares are approximate.", "A shell's centre is the mean energy of the middle 80% of its filled states, over all its element's atoms, and its marks are the means around their 10% and 90% points. Its count includes its share of the bonds, so a formally empty shell has one too.", "Energies are from the Fermi level, and states are counted down to −12 eV, or −17 for La 5d, Sn 5s, Sn 5p, Ge 4s and Ge 4p. A shell may have gaps between its marks, so its centre is a mean and needn't be a level. Weight in a distant band can pull a mark far out, and the centre too.", "Densities of states are of both spins, and are converged to about 5%, except beside narrow peaks and in dips. Those at the Fermi level are averaged over about 0.1 eV, so beside a steep edge they take in its tail.", "The rest of the states lies in shells that aren't named, such as most elements' outer s, or in no orbital, as between the atoms. Most metals' empty p shells aren't projected on, so their neighbours' counts and shares take in part of that weight.", "The d shell of La is wide enough to take in part of the neighbours' states, so its weight in the filled states and at the Fermi level can be too high.", "The f shell of La is empty in the free atom, so its count is mixed in from other states, and its weight in the filled states and at the Fermi level depends much on the projection.", "These states are calculated without spin–orbit coupling, which would split Au 5d and Sn 5p."], "structure": {"cell": {"a": 4.627, "c": 8.184}, "sites": [["La", "1a", 0, 0, 0], ["La", "1a", 0, 0, 0.4834], ["Au", "1b", "1/3", "2/3", 0.224], ["Au", "1c", "2/3", "1/3", 0.713], ["Sn", "1b", "1/3", "2/3", 0.7649], ["Ge", "1c", "2/3", "1/3", 0.2677]], "relaxed_in": "r²SCAN", "starting_structure": "a calculated one from the Open Quantum Materials Database"}, "values": {"filled_shells": {"La 5d": {"electrons_per_atom": 2.0, "centre_eV": -2.95, "lower_mark_eV": -7.4, "upper_mark_eV": -1.0}, "La 4f": {"electrons_per_atom": 0.2, "centre_eV": -2.15, "lower_mark_eV": -5.6, "upper_mark_eV": -0.6}, "Au 5d": {"electrons_per_atom": 9.6, "centre_eV": -5.33, "lower_mark_eV": -6.0, "upper_mark_eV": -4.3}, "Sn 5s": {"electrons_per_atom": 1.4, "centre_eV": -7.91, "lower_mark_eV": -9.1, "upper_mark_eV": -3.5}, "Sn 5p": {"electrons_per_atom": 3.1, "centre_eV": -2.6, "lower_mark_eV": -5.9, "upper_mark_eV": -1.0}, "Ge 4s": {"electrons_per_atom": 1.5, "centre_eV": -8.82, "lower_mark_eV": -9.8, "upper_mark_eV": -3.9}, "Ge 4p": {"electrons_per_atom": 3.1, "centre_eV": -2.7, "lower_mark_eV": -5.9, "upper_mark_eV": -1.1}}, "states_at_the_fermi_level_per_eV_per_atom": null, "mean_states_per_eV_per_atom_in_ranges_from_the_fermi_level": {"−1.5 to 0 eV": 0.48, "−0.3 to 0 eV": 0.064, "0 to 0.3 eV": 0.99, "0 to 1.5 eV": 0.91}, "shares_at_the_fermi_level_percent": {"La 5d": 62, "Ge 4p": 7, "Sn 5p": 6, "La 4f": 5, "Au 5d": 4, "Ge 4s": 1, "the rest": 14}, "states_at_the_fermi_level_per_eV_per_atom_of_its_element": null}, "ground_state": {"method": "r²SCAN", "program": "our DFT code", "energy_above_hull_meV_per_atom": 22, "magnetic_order": "none"}, "notes_on_the_results": {"notes": ["No value is given for the states at the Fermi level, since the states vary too steeply with energy there for an average to describe them.", "Within 1.5 eV of the Fermi level the density of states, per eV and atom and averaged over about 0.1 eV, is highest (3.20) at the upper end of that range. Within 1.5 eV of the Fermi level it is lowest (0.055) at −0.20 eV."]}, "run_times": {"this_property": ["Our DFT code, r²SCAN single point with density of states (6 atoms, 405 k-points, 2,048-point k-mesh for the density of states): 18 s on 16 vCPUs (AMD EPYC)."]}}